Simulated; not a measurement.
{"formula": "Sc2Fe3Pt", "space_group": "P6_3/mmc", "property": "magnetic ground state among collinear orders", "method": {"name": "r²SCAN", "program": "dft", "known_error": "On metals of V to Ni other than oxides and halides in our tests, it told rightly whether a magnet has a net moment or is an antiferromagnet in 82 of 96, made strong magnets' net moments 14% too large on average, and gave moments to 13 of 22 that have no magnetic order. Its competing phases and elements may have used any of our builds. Put on one zero, their energies agreed within 0.13 meV per atom in nine of ten, but about one magnetic run in fifty ended in another state."}, "notes": ["The moments are spins alone, and a site's is that within a sphere whose radius is about 0.4 of its atom's shortest bond.", "The values with spin–orbit coupling rest on a further run, with no atom moved and the spins started along c. All the others leave it out.", "Moments that are too large can reverse the polarisation's sign, as they do in iron.", "r²SCAN puts the magnetic metals Cr, Fe and Co too low in energy beside many of their compounds, so one that has been made can seem unstable, most of all where that element is among its competing phases.", "In our tests r²SCAN made most magnetic metals' net moments too large, a few by over half. A weak moment can be several times too large, and even a large one may not be real."], "caution": "Some of these results are doubtful; see the notes after them.", "values": {"magnetic_order": "ferrimagnetic", "kind_of_order_is_decided_in_this_method": true, "net_moment_μB_per_formula_unit": 6.48, "magnetisation_T": 0.81, "site_moments_μB": {"Sc": -0.52, "Fe": 2.74, "Pt": 0.32}, "spin_polarisation_at_fermi_level_percent": -44, "with_spin_orbit": {"sizes_of_spin_moments_μB": {"Sc": 0.52, "Fe": 2.76, "Pt": 0.32}, "net_spin_moment_μB_per_formula_unit": 6.54}, "without_it_on_the_same_k_points": {"sizes_of_spin_moments_μB": {"Sc": 0.52, "Fe": 2.76, "Pt": 0.33}, "net_spin_moment_μB_per_formula_unit": 6.55}, "list_of_orders": [{"order": "parallel spins on Fe with Sc opposed", "energy_meV_per_magnetic_atom": 0}, {"order": "spins opposed in none of the Fe–Fe pairs at 2.42 Å, none at 2.59 Å and half at 4.52 Å", "energy_meV_per_magnetic_atom": 52}, {"order": "spins opposed in none of the Fe–Fe pairs at 2.42 Å, 2/3 at 2.59 Å and 1/3 at 4.52 Å", "energy_meV_per_magnetic_atom": 92}, {"order": "spins opposed in none of the Fe–Fe pairs at 2.42 Å, none at 2.59 Å and all at 4.52 Å", "energy_meV_per_magnetic_atom": 97}]}, "structure": {"cell": {"a": 5.004, "c": 8.543}, "sites": [["Sc", "4f", "1/3", "2/3", 0.0631], ["Fe", "6h", 0.8278, 0.6556, 0.25], ["Pt", "2a", 0, 0, 0]], "relaxed_in": "r²SCAN", "starting_structure": "a calculated one from the Alexandria database"}, "ground_state": {"method": "r²SCAN", "program": "dft", "energy_above_hull_meV_per_atom": 47}, "notes_on_the_results": {"notes": ["By their coarse meshes of k-points, the list's energies can be several meV off.", "The polarisation is averaged over about 0.1 eV, and is negative since it favours the minority spin.", "This is the lowest state found from 11 collinear starts. The list's distances and energies, per Fe, are from rougher runs with fewer k-points, on the structure relaxed from parallel spins. With the two compared states relaxed and with the full k-points, the best other state whose large spins aren't parallel lies 48 meV per Fe higher. The list leaves out further states, from +105 up."]}}